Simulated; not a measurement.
{"formula": "Pt3As2", "space_group": "C2/c", "property": "Bader charges", "method": {"name": "r²SCAN, with Bader's analysis of the density", "program": "our DFT code", "known_error": "In our tests on over 100 crystals, our DFT code's and VASP's mean charges of an element differed by 0.01 e in the median, and by about 0.3 e at most, in perchlorates, where our DFT code's match a calculation with all the electrons."}, "notes": ["A Bader charge is not an oxidation state: in a salt it's usually smaller, and in an alloy it also counts how the atoms share the space.", "Our own script averages the atoms' charges, and gives any maximum of the density on a bond between two like atoms of a non-metal or metalloid to those atoms.", "Electrons between the atoms, as in an electride, count as an atom's unless the density has a maximum there.", "The values leave out spin–orbit coupling."], "structure": {"cell": {"a": 11.379, "b": 6.243, "c": 5.177, "beta": 111.33}, "sites": [["Pt", "4e", 0, 0.0771, 0.25], ["Pt", "8f", 0.1206, 0.4148, 0.0967], ["As", "8f", 0.155, 0.2052, 0.7095]], "relaxed_in": "r²SCAN", "starting_structure": "a calculated one from the Alexandria database"}, "values": {"mean_charges_e": {"Pt": -0.27, "As": 0.4}, "mean_basin_volumes_Å3": {"Pt": 18.2, "As": 15.5}}, "ground_state": {"method": "r²SCAN", "program": "our DFT code", "energy_above_hull_meV_per_atom": 46, "magnetic_order": "none"}, "run_times": {"this_property": ["Our DFT code, r²SCAN single point with Bader charges (10 atoms, 512 k-points): 20 s on 16 vCPUs (Intel Xeon)."]}}